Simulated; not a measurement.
{"formula": "Mn3Pt12Ag", "space_group": "P4/mmm", "property": "orbital make-up of the electronic states", "method": {"name": "r²SCAN, with Löwdin's projections of the states", "program": "our DFT code", "known_error": "In our tests on 61 crystals, our DFT code and VASP agreed within 0.05 eV on a centre and 1 point on a share nine times in ten, but another choice of orbitals often changes a share by 10 to 60% of itself, and typically moves a centre by 0.1 eV, or by 0.3 for an early metal's d and 0.7 for a metal's p."}, "notes": ["Our DFT code projects the states on free atoms' orbitals, made orthogonal by Löwdin's method, and our own script averages over energy, so counts and shares are approximate.", "A shell's centre is the mean energy of the middle 80% of its filled states, over all its element's atoms, and its marks are the means around their 10% and 90% points. Its count includes its share of the bonds, so a formally empty shell has one too.", "Energies are from the Fermi level, and states are counted down to −12 eV. A shell may have gaps between its marks, so its centre is a mean and needn't be a level. Weight in a distant band can pull a mark far out, and the centre too.", "Densities of states are of both spins, and are converged to about 5%, except beside narrow peaks and in dips. Those at the Fermi level are averaged over about 0.1 eV, so beside a steep edge they take in its tail.", "The rest of the states lies in shells that aren't named, such as most elements' outer s, or in no orbital, as between the atoms. Most metals' empty p shells aren't projected on, so their neighbours' counts and shares take in part of that weight.", "These states are calculated without spin–orbit coupling, which would split Pt 5d.", "The remaining notes are on the crystal's structure and ground state.", "r²SCAN can give a metal moments that are too large, or that the real one lacks, and can choose the wrong order."], "structure": {"cell": {"a": 3.923, "c": 15.724}, "sites": [["Mn", "1a", 0, 0, 0], ["Mn", "2g", 0, 0, 0.2482], ["Pt", "1c", 0.5, 0.5, 0], ["Pt", "1d", 0.5, 0.5, 0.5], ["Pt", "2h", 0.5, 0.5, 0.2474], ["Pt", "4i", 0, 0.5, 0.1239], ["Pt", "4i", 0, 0.5, 0.3704], ["Ag", "1b", 0, 0, 0.5]], "relaxed_in": "r²SCAN", "starting_structure": "a calculated one from the Alexandria database"}, "values": {"filled_shells": {"Mn 3d": {"electrons_per_atom": 5.5, "centre_eV": -2.89, "lower_mark_eV": -5.3, "upper_mark_eV": -0.9}, "Pt 5d": {"electrons_per_atom": 9.0, "centre_eV": -3.36, "lower_mark_eV": -5.9, "upper_mark_eV": -0.9}, "Ag 4d": {"electrons_per_atom": 9.8, "centre_eV": -4.55, "lower_mark_eV": -6.2, "upper_mark_eV": -2.0}}, "states_at_the_fermi_level_per_eV_per_atom": 0.78, "mean_states_per_eV_per_atom_in_ranges_from_the_fermi_level": {"−1.5 to 0 eV": 1.13, "−0.3 to 0 eV": 0.72, "0 to 0.3 eV": 0.77, "0 to 1.5 eV": 0.38}, "shares_at_the_fermi_level_percent": {"Pt 5d": 79, "Mn 3d": 5, "Ag 4d": 1, "the rest": 14}, "states_at_the_fermi_level_per_eV_per_atom_of_its_element": {"Mn 3d": 0.23, "Pt 5d": 0.82, "Ag 4d": 0.15}}, "ground_state": {"method": "r²SCAN", "program": "our DFT code", "energy_above_hull_meV_per_atom": 16, "magnetic_order": "antiferromagnetic"}, "notes_on_the_results": {"notes": ["Within 1.5 eV of the Fermi level the density of states, per eV and atom and averaged over about 0.1 eV, is highest (1.67) at −0.85 eV. Within 1.5 eV of the Fermi level it is lowest (0.13) at +1.40 eV."]}, "run_times": {"this_property": ["Our DFT code, r²SCAN single point with density of states (32 atoms, 243 k-points, 867-point k-mesh for the density of states, spin-polarised): 5.4 min on 16 vCPUs (Intel Xeon)."]}}